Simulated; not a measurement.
{"material": "amorphous Zr₁O₁.₄₅N₀.₃₆ on monolayer WSe₂", "family": "amorphous insulators on monolayer channels", "design": {"channel": "WSe2", "host": "Zr", "guest": "Zr", "share": 0.5, "nitrogen": 0.2}, "what": "one periodic stack of amorphous Zr₁O₁.₄₅N₀.₃₆ and monolayer WSe₂, with two interfaces", "formula": "W12Zr42H8N16O64Se24", "method": "A stack is periodic, with one perfect trigonal prismatic sheet of 12 formula units between the two faces of a film of the insulator. The film was melted and quenched alone by the learned potential PET-MAD, with every mass set to 25 u, and four hydrogens on each face, which extra anions balance (two H₂O in an oxide). Restraints kept it within 21 Å, the anions apart, and each hydrogen on an anion near its face. That potential, with D3's dispersion, laid the sheet on the film and set the stack's height. Then r²SCAN+rVV10 relaxed its atoms for up to about eight steps at Γ, and r²SCAN at one other k-point lined up the sheet and the film's middle by the potentials at their atoms. The insulator's edges are medians over 6 cells of the glass alone, which PET-MAD quenched and r²SCAN relaxed. They are from PBE0 with 1/ε∞ of exact exchange, in one snapshot of PET-MAD's zero-point and 300 K vibrations. The sheet is cut from the 2H crystal, as r²SCAN+rVV10 relaxes that. Its edges are the free sheet's in HSE06, each moved as spin–orbit coupling moves r²SCAN's. The code is our DFT code, but for the crystal, the spin–orbit shifts and the glass's ε∞, which are VASP's.", "check_against_measurements": {"summary": "This method failed its check, against 20 barriers for holes by photoemission on MoS₂ and WS₂ of one or more layers. A change of insulator was 1.31 eV off (root mean square), where 0.5 was allowed and predicting no change gives 1.28. The values were 1.0 eV off, and the worst, one each of TiO₂ and ZnO, 2.5 eV. Three changes of channel on silica were 0.95 eV off, against 0.57. Six conduction edges by internal photoemission were from 0.4 eV too low to 1.4 eV too high. These figures are from before hydrogen was tethered to the anions in the melt. The channel's gap, which the barrier for electrons subtracts, is unchecked, as are the density, the permittivity and the bonds.", "properties": {}}, "caveats": ["The barriers rest on the dipoles of the film's faces, which the potential and the assumed amount of hydrogen set, and the standard errors leave that out. The potential feels no long-range field, and nothing keeps a film unpolarised. So a stack's barriers are for the film's middle, between faces whose own can differ by 2 eV. An insulator that is grown on a sheet may meet it quite differently, and its screening of the sheet's gap isn't included.", "A stack has a gap if r²SCAN gives it over 0.3 eV at its one k-point. The others are averaged in, and the mean is unsound if they are the majority.", "By our own rule, a cell is partly crystallised if its cations' strongest Bragg peak is over half a perfect crystal's. Glassy ones have 0.15 to 0.4 of it, and some lie between.", "The hybrid's gaps of these glasses can miss those of real films by about 2 eV either way. Silica's is 9.9 eV against a measured 8.9 (Afanas'ev and Stesmans, 2000).", "The quick quench leaves defects in some films, such as molecules of water, or silicon with under four anions."], "this_stack": {"electron_barrier_ev": 1.071, "hole_barrier_ev": 1.306, "r2scan_gap_at_one_k_point_ev": 2.246}, "mean_of_all_stacks": {"electron_barrier_ev": 0.966, "hole_barrier_ev": 1.41, "percent_with_a_gap": 100.0}, "partly_crystallised": false, "strongest_bragg_peak_of_the_cations": 0.233, "closest_pair_across_without_hydrogen": {"atoms": "Se–O", "angstrom": 3.05}, "hydrogens_on_no_anion": 0, "oxygens_with_two_or_more_hydrogens": 1, "quench_ps": 14.1, "structure_from_learned_potential": {"lattice_angstrom": [[11.424, 0.0, 0.0], [-5.712, 9.894, 0.0], [0.0, 0.0, 25.26]], "sites_fractional": [["W", 0.1634, 0.6619, 0.0763], ["Se", 0.8319, 0.3307, 0.009], ["Se", 0.8296, 0.3283, 0.1407], ["W", 0.3304, 0.9971, 0.0753], ["Se", 0.9986, 0.6631, 0.0098], ["Se", 0.9965, 0.663, 0.1414], ["W", 0.164, 0.1633, 0.075], ["Se", 0.8316, 0.8283, 0.0088], ["Se", 0.8313, 0.8307, 0.1409], ["W", 0.3296, 0.4956, 0.0758], ["Se", 0.999, 0.1646, 0.0086], ["Se", 0.9974, 0.1628, 0.1407], ["W", 0.4971, 0.8289, 0.0753], ["Se", 0.1645, 0.4973, 0.0097], ["Se", 0.1634, 0.4954, 0.142], ["W", 0.4974, 0.3306, 0.0746], ["Se", 0.1642, 0.9961, 0.0093], ["Se", 0.1641, 0.9973, 0.1411], ["W", 0.6654, 0.663, 0.0754], ["Se", 0.3302, 0.3304, 0.0094], ["Se", 0.3308, 0.3292, 0.1412], ["W", 0.8334, 0.9964, 0.0739], ["Se", 0.4972, 0.6621, 0.0108], ["Se", 0.498, 0.6631, 0.1413], ["W", 0.6644, 0.1638, 0.074], ["Se", 0.3294, 0.8284, 0.011], ["Se", 0.3319, 0.8311, 0.1414], ["W", 0.8307, 0.4963, 0.0753], ["Se", 0.4966, 0.1627, 0.0088], ["Se", 0.4978, 0.1647, 0.1395], ["W", 0.9975, 0.8299, 0.0754], ["Se", 0.665, 0.4969, 0.0091], ["Se", 0.6635, 0.4957, 0.141], ["W", 0.998, 0.3301, 0.0752], ["Se", 0.6634, 0.9952, 0.0085], ["Se", 0.6671, 0.9961, 0.1383], ["N", 0.0045, 0.0535, 0.6222], ["N", 0.4153, 0.6869, 0.6736], ["O", 0.427, 0.6771, 0.7895], ["Zr", 0.2277, 0.6878, 0.31], ["N", 0.5754, 0.8013, 0.4703], ["N", 0.4908, 0.2039, 0.5257], ["O", 0.182, 0.8927, 0.41], ["O", 0.3872, 0.347, 0.5966], ["Zr", 0.2133, 0.7229, 0.438], ["O", 0.6857, 0.9816, 0.819], ["N", 0.1268, 0.7283, 0.7811], ["O", 0.4078, 0.889, 0.7787], ["Zr", 0.1481, 0.1003, 0.7267], ["O", 0.9396, 0.186, 0.2958], ["N", 0.8434, 0.9802, 0.5228], ["Zr", 0.4317, 0.1961, 0.6065], ["Zr", 0.7665, 0.0349, 0.7472], ["O", 0.1721, 0.4801, 0.7653], ["O", 0.6856, 0.3079, 0.4461], ["O", 0.5634, 0.4746, 0.4255], ["O", 0.5508, 0.2676, 0.7725], ["Zr", 0.5174, 0.9009, 0.5194], ["Zr", 0.21, 0.0216, 0.344], ["Zr", 0.5294, 0.8048, 0.3472], ["O", 0.96, 0.9842, 0.4106], ["N", 0.2528, 0.4815, 0.5911], ["Zr", 0.1806, 0.2687, 0.619], ["Zr", 0.7002, 0.6623, 0.3787], ["O", 0.0444, 0.9639, 0.3032], ["O", 0.0191, 0.6272, 0.2745], ["Zr", 0.2064, 0.6343, 0.6162], ["O", 0.0735, 0.5409, 0.5516], ["Zr", 0.4966, 0.3256, 0.3587], ["O", 0.2573, 0.1313, 0.6554], ["Zr", 0.8985, 0.5496, 0.3406], ["O", 0.4272, 0.7883, 0.2821], ["O", 0.5719, 0.7877, 0.5803], ["Zr", 0.7111, 0.1906, 0.3931], ["Zr", 0.9452, 0.6162, 0.5456], ["N", 0.3664, 0.864, 0.8802], ["Zr", 0.5029, 0.8386, 0.8384], ["O", 0.7012, 0.5053, 0.336], ["O", 0.4216, 0.4093, 0.3105], ["O", 0.8772, 0.367, 0.3587], ["O", 0.088, 0.6216, 0.3728], ["Zr", 0.5772, 0.4091, 0.4999], ["O", 0.2389, 0.7808, 0.6813], ["O", 0.9948, 0.2827, 0.6331], ["Zr", 0.7205, 0.7632, 0.537], ["O", 0.8962, 0.2758, 0.5314], ["N", 0.19, 0.4909, 0.3076], ["O", 0.7866, 0.7533, 0.6101], ["O", 0.6454, 0.0641, 0.5715], ["O", 0.0589, 0.7172, 0.6116], ["O", 0.7496, 0.9855, 0.65], ["Zr", 0.8673, 0.8844, 0.6696], ["O", 0.3596, 0.8973, 0.4784], ["Zr", 0.2729, 0.9153, 0.8188], ["N", 0.5473, 0.567, 0.5279], ["Zr", 0.4577, 0.5615, 0.6041], ["Zr", 0.4031, 0.2805, 0.8198], ["Zr", 0.2018, 0.916, 0.6418], ["O", 0.3746, 0.1564, 0.3037], ["Zr", 0.524, 0.8889, 0.6421], ["N", 0.7304, 0.8471, 0.3486], ["O", 0.2687, 0.5981, 0.476], ["O", 0.514, 0.4759, 0.7694], ["O", 0.8463, 0.1231, 0.3924], ["O", 0.9058, 0.7101, 0.3781], ["Zr", 0.991, 0.8335, 0.4447], ["O", 0.9453, 0.039, 0.735], ["O", 0.5838, 0.0847, 0.2376], ["Zr", 0.1191, 0.4041, 0.5148], ["N", 0.7543, 0.4539, 0.5372], ["O", 0.0753, 0.335, 0.4365], ["O", 0.0978, 0.2189, 0.54], ["Zr", 0.4759, 0.0456, 0.2997], ["Zr", 0.8634, 0.1183, 0.5894], ["O", 0.3622, 0.8076, 0.5819], ["Zr", 0.0363, 0.9971, 0.5493], ["O", 0.4165, 0.0145, 0.6441], ["O", 0.5696, 0.9996, 0.3597], ["Zr", 0.2629, 0.6736, 0.747], ["O", 0.0305, 0.6758, 0.4723], ["Zr", 0.4412, 0.5823, 0.4588], ["N", 0.5687, 0.2721, 0.6659], ["O", 0.6627, 0.0716, 0.467], ["O", 0.3063, 0.383, 0.476], ["Zr", 0.1708, 0.2107, 0.4379], ["O", 0.8178, 0.559, 0.722], ["O", 0.7714, 0.7519, 0.452], ["Zr", 0.9229, 0.0249, 0.3324], ["Zr", 0.7087, 0.2421, 0.5196], ["O", 0.3408, 0.7464, 0.3793], ["O", 0.0748, 0.5388, 0.6839], ["Zr", 0.624, 0.4295, 0.7166], ["O", 0.2732, 0.9003, 0.3086], ["O", 0.1748, 0.287, 0.6981], ["O", 0.4437, 0.4162, 0.8796], ["O", 0.535, 0.6861, 0.8842], ["O", 0.861, 0.2341, 0.7451], ["O", 0.3439, 0.1017, 0.8522], ["O", 0.5546, 0.5358, 0.6686], ["O", 0.4978, 0.6277, 0.3813], ["O", 0.2937, 0.0333, 0.7449], ["O", 0.9351, 0.7942, 0.5268], ["O", 0.1281, 0.2014, 0.3594], ["O", 0.5929, 0.0103, 0.7102], ["Zr", 0.0396, 0.3538, 0.7133], ["N", 0.0402, 0.8744, 0.6945], ["Zr", 0.3227, 0.0582, 0.4778], ["O", 0.2306, 0.0046, 0.5675], ["Zr", 0.4889, 0.1094, 0.7197], ["O", 0.2232, 0.2113, 0.7906], ["Zr", 0.041, 0.3287, 0.3503], ["Zr", 0.0148, 0.6843, 0.7142], ["O", 0.6015, 0.2289, 0.3392], ["N", 0.3437, 0.1828, 0.4117], ["N", 0.1361, 0.0376, 0.4788], ["O", 0.7038, 0.8098, 0.7275], ["Zr", 0.7732, 0.9589, 0.4444], ["Zr", 0.527, 0.6416, 0.7302], ["H", 0.3694, 0.3496, 0.2823], ["H", 0.6357, 0.0575, 0.2153], ["H", 0.0003, 0.6386, 0.2379], ["H", 0.2612, 0.47, 0.2931], ["H", 0.5439, 0.6907, 0.9226], ["H", 0.4122, 0.3852, 0.9151], ["H", 0.3737, 0.9062, 0.9163], ["H", 0.4971, 0.5874, 0.876]]}, "structure_after_r2scan": {"lattice_angstrom": [[11.424, 0.0, 0.0], [-5.712, 9.894, 0.0], [0.0, 0.0, 25.26]], "sites_fractional": [["W", 0.101, 0.602, 0.0739], ["Se", 0.7675, 0.2694, 0.0072], ["Se", 0.7674, 0.2691, 0.1388], ["W", 0.2667, 0.9352, 0.0731], ["Se", 0.9347, 0.6024, 0.0075], ["Se", 0.9337, 0.6029, 0.1394], ["W", 0.1003, 0.102, 0.0733], ["Se", 0.767, 0.7685, 0.0072], ["Se", 0.7673, 0.7695, 0.1394], ["W", 0.2667, 0.4353, 0.0737], ["Se", 0.9342, 0.1026, 0.007], ["Se", 0.9334, 0.1019, 0.1395], ["W", 0.4334, 0.7684, 0.0734], ["Se", 0.1007, 0.436, 0.0074], ["Se", 0.1003, 0.4348, 0.1401], ["W", 0.4337, 0.2691, 0.0731], ["Se", 0.1007, 0.9356, 0.0069], ["Se", 0.1008, 0.9359, 0.1396], ["W", 0.6003, 0.602, 0.0735], ["Se", 0.2669, 0.2691, 0.0073], ["Se", 0.2671, 0.2685, 0.1396], ["W", 0.7672, 0.9356, 0.073], ["Se", 0.4331, 0.6018, 0.0074], ["Se", 0.4338, 0.6022, 0.1398], ["W", 0.6001, 0.102, 0.0732], ["Se", 0.2662, 0.7675, 0.0074], ["Se", 0.2677, 0.7694, 0.14], ["W", 0.7669, 0.4357, 0.0734], ["Se", 0.4335, 0.1021, 0.0068], ["Se", 0.4328, 0.102, 0.1389], ["W", 0.9343, 0.7697, 0.0733], ["Se", 0.6009, 0.4359, 0.0072], ["Se", 0.5999, 0.4351, 0.1397], ["W", 0.9343, 0.2691, 0.0733], ["Se", 0.5999, 0.9351, 0.007], ["Se", 0.6002, 0.935, 0.139], ["N", 0.0221, 0.0701, 0.6227], ["N", 0.4294, 0.7031, 0.6756], ["O", 0.4447, 0.6965, 0.7917], ["Zr", 0.2423, 0.7053, 0.309], ["N", 0.5918, 0.8154, 0.473], ["N", 0.5088, 0.2197, 0.5269], ["O", 0.1989, 0.9097, 0.4103], ["O", 0.4042, 0.363, 0.5976], ["Zr", 0.2324, 0.7409, 0.4372], ["O", 0.7048, 0.9981, 0.8191], ["N", 0.1468, 0.7475, 0.7841], ["O", 0.4254, 0.9071, 0.781], ["Zr", 0.165, 0.116, 0.7271], ["O", 0.9554, 0.1992, 0.2953], ["N", 0.8605, 0.996, 0.5234], ["Zr", 0.4478, 0.2111, 0.6078], ["Zr", 0.785, 0.0511, 0.747], ["O", 0.1918, 0.4978, 0.7655], ["O", 0.6925, 0.3174, 0.4444], ["O", 0.5779, 0.4923, 0.4256], ["O", 0.5675, 0.2839, 0.7737], ["Zr", 0.5328, 0.9158, 0.5213], ["Zr", 0.2272, 0.0397, 0.3444], ["Zr", 0.5451, 0.8181, 0.3434], ["O", 0.9748, 0.9979, 0.41], ["N", 0.2708, 0.4979, 0.5914], ["Zr", 0.198, 0.2844, 0.6195], ["Zr", 0.7156, 0.6765, 0.3782], ["O", 0.061, 0.9766, 0.3038], ["O", 0.0323, 0.6405, 0.2746], ["Zr", 0.2219, 0.6494, 0.6172], ["O", 0.0915, 0.5559, 0.5518], ["Zr", 0.5164, 0.3393, 0.3598], ["O", 0.2729, 0.1452, 0.6562], ["Zr", 0.9147, 0.562, 0.3417], ["O", 0.4388, 0.8023, 0.2795], ["O", 0.5888, 0.8032, 0.5819], ["Zr", 0.7263, 0.2031, 0.3922], ["Zr", 0.9639, 0.6315, 0.5451], ["N", 0.3943, 0.8921, 0.8841], ["Zr", 0.524, 0.8591, 0.8405], ["O", 0.7179, 0.5173, 0.3375], ["O", 0.4396, 0.4253, 0.3142], ["O", 0.8938, 0.3792, 0.3601], ["O", 0.1055, 0.6373, 0.3729], ["Zr", 0.5934, 0.4226, 0.4994], ["O", 0.2514, 0.7961, 0.6833], ["O", 0.0122, 0.301, 0.6341], ["Zr", 0.7357, 0.7768, 0.5369], ["O", 0.9122, 0.2915, 0.5317], ["N", 0.2033, 0.5069, 0.3077], ["O", 0.8051, 0.7709, 0.61], ["O", 0.6634, 0.0811, 0.5719], ["O", 0.0799, 0.7362, 0.61], ["O", 0.7691, 0.0046, 0.6517], ["Zr", 0.8834, 0.8988, 0.6702], ["O", 0.3763, 0.9128, 0.4795], ["Zr", 0.292, 0.9348, 0.8218], ["N", 0.5654, 0.5816, 0.5285], ["Zr", 0.4749, 0.5766, 0.6048], ["Zr", 0.4198, 0.2979, 0.8209], ["Zr", 0.2186, 0.93, 0.6412], ["O", 0.3925, 0.1734, 0.3041], ["Zr", 0.5418, 0.9038, 0.6439], ["N", 0.7451, 0.8567, 0.3438], ["O", 0.2849, 0.6136, 0.4751], ["O", 0.5297, 0.4913, 0.7704], ["O", 0.8599, 0.1332, 0.3913], ["O", 0.9203, 0.7216, 0.3791], ["Zr", 0.0061, 0.8477, 0.4444], ["O", 0.9628, 0.0524, 0.7364], ["O", 0.6045, 0.1025, 0.2336], ["Zr", 0.137, 0.4197, 0.5145], ["N", 0.7727, 0.4678, 0.5348], ["O", 0.0917, 0.3485, 0.4359], ["O", 0.1115, 0.2339, 0.5419], ["Zr", 0.4926, 0.0613, 0.2972], ["Zr", 0.882, 0.1378, 0.5906], ["O", 0.3787, 0.8241, 0.5845], ["Zr", 0.0495, 0.0122, 0.5491], ["O", 0.4329, 0.0306, 0.6461], ["O", 0.5877, 0.0139, 0.3557], ["Zr", 0.2817, 0.6923, 0.7491], ["O", 0.0499, 0.6933, 0.4724], ["Zr", 0.4582, 0.5981, 0.4592], ["N", 0.5843, 0.2876, 0.6674], ["O", 0.6787, 0.085, 0.4665], ["O", 0.3194, 0.3985, 0.4774], ["Zr", 0.1886, 0.226, 0.4379], ["O", 0.8354, 0.5787, 0.7228], ["O", 0.7877, 0.771, 0.4509], ["Zr", 0.9359, 0.0353, 0.3315], ["Zr", 0.7242, 0.2557, 0.5187], ["O", 0.3591, 0.7657, 0.3779], ["O", 0.0904, 0.5561, 0.685], ["Zr", 0.6415, 0.4462, 0.7178], ["O", 0.2901, 0.9182, 0.308], ["O", 0.1907, 0.3021, 0.6983], ["O", 0.4593, 0.4365, 0.8801], ["O", 0.5718, 0.7103, 0.8828], ["O", 0.8788, 0.2501, 0.7458], ["O", 0.3583, 0.12, 0.8548], ["O", 0.5707, 0.5529, 0.6702], ["O", 0.5161, 0.6485, 0.3821], ["O", 0.3106, 0.0501, 0.7475], ["O", 0.9497, 0.808, 0.526], ["O", 0.1448, 0.2141, 0.3593], ["O", 0.6091, 0.0255, 0.7118], ["Zr", 0.0571, 0.3711, 0.7142], ["N", 0.0578, 0.8908, 0.6947], ["Zr", 0.3384, 0.0726, 0.4803], ["O", 0.2521, 0.0242, 0.5672], ["Zr", 0.5043, 0.1239, 0.7214], ["O", 0.2416, 0.2287, 0.7908], ["Zr", 0.0584, 0.3413, 0.35], ["Zr", 0.0333, 0.7027, 0.7171], ["O", 0.6193, 0.2418, 0.3374], ["N", 0.3617, 0.199, 0.4131], ["N", 0.1509, 0.0532, 0.4793], ["O", 0.7185, 0.825, 0.7275], ["Zr", 0.7903, 0.9754, 0.4461], ["Zr", 0.5422, 0.6569, 0.7323], ["H", 0.3865, 0.3687, 0.2853], ["H", 0.6997, 0.1312, 0.2337], ["H", 0.0093, 0.6557, 0.2394], ["H", 0.2698, 0.4876, 0.2878], ["H", 0.6154, 0.7267, 0.9169], ["H", 0.4119, 0.4066, 0.9134], ["H", 0.4117, 0.9574, 0.9148], ["H", 0.5243, 0.6093, 0.8779]]}, "definitions": "The barrier for holes is the channel's valence edge less the insulator's, and that for electrons is the insulator's conduction edge less the channel's. By our own rule, the glass's valence edge passes over one filled level for every 20 anions, which in oxides usually puts it 0.2 to 0.7 eV under the highest, and with nitrogen can put it further. Its conduction edge passes over up to as many empty levels that are spread over fewer than ten atoms.", "run_times": ["r²SCAN and HSE06 on the channel in our DFT code, 2 runs (3 to 12 atoms): 24 to 45 s each on 16 vCPUs (AMD EPYC, Intel Xeon).", "melt, quench and vibrations of the glass with PET-MAD, 6 runs (101 atoms): 2,112 to 2,162 s each on 4 vCPUs (AMD EPYC).", "r²SCAN relaxation of the glass in our DFT code, 6 runs (101 atoms): 88 to 740 s each on 16 vCPUs (AMD EPYC).", "levels of the glass in our DFT code, once with HSE06 and twice with dielectric-dependent PBE0, 6 runs (101 atoms): 194 to 850 s each on 16 vCPUs (AMD EPYC, Intel Xeon).", "melt and quench of the film with PET-MAD, 16 runs (130 atoms): 825 to 1,561 s each on 4 vCPUs (Intel Xeon).", "relaxation of the sheet on the film with PET-MAD and D3, 16 runs (166 atoms): 211 to 730 s each on 4 vCPUs (AMD EPYC, Intel Xeon).", "r²SCAN+rVV10 relaxation of the stack in our DFT code, 16 runs (166 atoms): 84 to 163 s each on 16 vCPUs (AMD EPYC)."]}